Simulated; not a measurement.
{"material": "amorphous AlN", "defect": "S in place of N", "method": "These results are calculated by density functional theory, in the hybrid HSE06 unless a key names another functional. The film is modelled by 6 periodic cells, with no surface, which were chosen from 12 for a low energy and a wide gap. First the learned potential PET-MAD-S 1.6 quenched them from the melt at about 100 K/ps, with springs to keep hot anions from pairing. r²SCAN then aged each by keeping whichever of over 100 local disturbances lowered it, and r²SCAN+rVV10 relaxed it to zero stress. Plain r²SCAN then relaxed its atoms once more. Each site is a random N atom of a cell. The film only relaxes about the defect, and isn't melted or annealed with it, so an impurity that was there during growth may be bonded otherwise. Our plane-wave PAW DFT code relaxed each charge at fixed volume and spin, first in r²SCAN (500 eV) from distorted starts and from the neighbouring charges' structures, and then in HSE06 (450 eV) from the best of those, at the k-point (¼, ¼, ¼), with Γ too for the band edges. Spin–orbit coupling and zero-point motion are left out. Charged cells have Kumagai and Oba's correction, and vertical levels that of Gake et al., both in our own code, with the film's dielectric constants from perturbation theory in r²SCAN, at Γ in one to three of its cells.", "known_error": "In our tests, mostly on vacancies, H and main-group guests in oxides and nitrides, a site's thermodynamic level in HSE06 moved by 0.05 eV in VASP at the same structures (root mean square), by 0.2 in a cell four times as large, and by 0.2 with 60% more starts, which moved a mean of six sites by 0.1. Most hardly moved, and a few by 1 eV or more. Those starts moved HSE06's vertical levels by 0.4 eV, and formation energies in both HSE06 and r²SCAN by 0.2, apart from two sites in Si₃N₄. Where we compared them, HSE06's gaps of such cells lay from about 1.5 eV under measured ones (SiO₂ and AlN) to about 1 over (Nb₂O₅), so whether a level near an edge is in a real film's gap isn't settled.", "check_against_measurements": "We found no measured level of an identified defect in an amorphous nitride. In HSE06, eleven vertical levels in amorphous oxides were 0.9 eV from measured absorption, photoemission and detrapping energies (root mean square), which misses our bar of 0.6, though an absorption also has the attraction that these leave out. The error in a change was 1.2 eV, against 2.1 for predicting none. HSE06's thermodynamic levels in two silicate glasses failed against redox potentials in melts: under 80% of pairs were in order, and changes were worse than predicting none. A melt compensates each charge and these cells don't, and the errors follow the defect's charge, by about 1 eV for each unit.", "warnings": [], "definitions": "A level is the Fermi level at which two relaxed charges are equal in energy, whatever barrier lies between them. A vertical level keeps the atoms of its first charge, and has no attraction between electron and hole. Each method's edges are its own highest filled and lowest empty levels of the same cell with nothing added. They can be tail states, and they and the film's own traps can lie on the miscoordinated atoms that a fast quench leaves. U is the level at which a charge gains an electron less that at which it loses one. It is given only at sites where every carrier is on or beside the defect, so its mean needn't be the difference of the mean levels. A carrier counts as spread if under about half of it lies in a sphere of 15 atoms' volume. So small a cell can't hold a shallow, hydrogen-like state. A state with no unpaired electron is spin-restricted. Each method has its own state of each charge, which is the lowest that it found, except that one with a spread carrier has to be 0.7 eV lower to count, and one with a carrier trapped elsewhere 0.5 eV. Charges that weren't tried can be lower, as the film itself can trap further carriers. A bond is any contact within 0.45 Å of the covalent radii's sum that no third atom bridges at over 80°. Formation energies have the Fermi level at the method's own valence edge, and exchange atoms with orthorhombic S₈ and N₂ molecules. They leave out what the glass itself gained, where undoing the defect shows a gain. An atom's spin or share is that in its Voronoi cell.", "charges_tried": ["+2", "+1", "0", "−1"], "site": "1 of 6", "place_angstrom": [5.9, 1.79, 3.42], "bonds_of_the_N_that_was_there_in_r2scan": "Al at 1.86, Al at 1.87, Al at 1.87, Al at 1.92 Å", "the_host_cells_atoms_by_number_of_bonds_in_r2scan": {"Al": {"3": 3, "4": 49, "5": 2}, "N": {"3": 2, "4": 51, "5": 1}}, "structure_before_relaxing_made_from_the_r2scan_host": {"lattice_angstrom": [[10.972, -0.127, -0.09], [-0.129, 10.337, -0.141], [-0.092, -0.14, 10.443]], "positions_angstrom": {"Al1": [5.47, 5.63, 4.34], "Al2": [7.01, 1.34, 4.86], "Al3": [6.74, 2.03, 1.72], "Al4": [10.19, 6.32, 4.29], "Al5": [3.84, 8.6, 9.27], "Al6": [10.75, 4.83, 9.37], "Al7": [0.8, 8.57, 9.4], "Al8": [9.38, 4.44, 1.67], "Al9": [1.65, 6.93, 5.14], "Al10": [2.84, 5.23, 2.66], "Al11": [7.05, 6.81, 0.55], "Al12": [7.99, 4.62, 7.83], "Al13": [0.64, 9.15, 3.95], "Al14": [5.4, 4.92, 1.94], "Al15": [9.89, 7.21, 7.39], "Al16": [7.62, 1.52, 7.86], "Al17": [5.3, 0.27, 7.46], "Al18": [8.82, 9.22, 3.79], "Al19": [3.38, 9.88, 4.87], "Al20": [5.1, 5.78, 8.97], "Al21": [0.51, 3.76, 3.93], "Al22": [2.85, 6.71, 0.05], "Al23": [0.71, 2.56, 0.64], "Al24": [5.67, 0.58, 10.02], "Al25": [2.01, 1.23, 3.03], "Al26": [10.78, 9.93, 0.9], "Al27": [3.81, 2.55, 0.87], "Al28": [4.61, 7.52, 6.63], "Al29": [10.83, 4.55, 6.49], "Al30": [7.0, 8.49, 8.48], "Al31": [8.34, 4.03, 4.35], "Al32": [1.98, 2.13, 6.27], "Al33": [9.34, 7.15, -0.18], "Al34": [4.79, 7.89, 2.25], "Al35": [5.08, 0.34, 2.57], "Al36": [6.36, 3.67, 9.68], "Al37": [7.57, 9.3, 1.2], "Al38": [2.52, 3.76, 8.76], "Al39": [2.58, 9.75, 1.14], "Al40": [0.64, 7.19, 1.79], "Al41": [4.37, 2.76, 3.86], "Al42": [7.81, 6.54, 2.83], "Al43": [3.14, 4.66, 5.68], "Al44": [10.6, 0.41, 8.47], "Al45": [9.1, 2.41, 10.29], "Al46": [0.74, 9.64, 6.51], "Al47": [8.67, 9.6, 6.28], "Al48": [2.26, 6.15, 7.94], "Al49": [7.73, 6.75, 5.73], "Al50": [2.4, 0.83, 9.16], "Al51": [5.85, 8.85, 4.79], "Al52": [9.99, 1.54, 5.62], "Al53": [9.47, 1.6, 2.7], "Al54": [5.18, 3.38, 6.76], "N55": [8.71, 6.1, 1.23], "N56": [3.77, 8.3, 0.71], "N57": [3.51, 0.99, 1.84], "N58": [4.13, 0.13, 9.01], "N59": [1.88, 8.89, 5.3], "N60": [8.19, 7.98, 7.05], "N61": [5.94, 7.04, 5.39], "N62": [6.19, 1.79, 6.59], "N63": [10.28, 0.98, 10.23], "N64": [6.8, 0.02, 8.61], "N65": [6.06, 4.54, 7.99], "N66": [1.33, 0.89, 7.56], "N67": [0.32, 3.02, 5.7], "N68": [9.24, 0.91, 7.22], "N69": [8.5, 4.9, 6.07], "N70": [7.76, 8.08, 10.09], "N71": [6.0, 5.39, 0.2], "N72": [1.4, 10.07, 10.19], "N73": [8.68, 7.36, 4.2], "N74": [1.93, 4.93, 4.28], "N75": [0.96, 4.72, 8.14], "N76": [0.52, 7.38, 3.55], "N77": [1.17, 9.91, 2.4], "N78": [2.24, 7.64, 8.94], "N79": [10.5, 3.85, 0.26], "N80": [7.4, 9.87, 4.85], "N81": [2.93, 1.44, 4.68], "N82": [0.0, 6.48, 6.11], "N83": [4.41, 6.22, 2.89], "N84": [2.27, 2.5, 10.09], "N85": [6.92, 4.95, 3.31], "N86": [10.84, 8.04, 0.34], "N87": [8.68, 2.14, 4.41], "N88": [3.38, 5.31, 9.24], "N89": [8.44, 2.71, 1.56], "N90": [4.63, 9.35, 6.15], "N91": [3.94, 3.73, 2.26], "N92": [9.92, 4.64, 3.47], "N93": [5.26, 7.59, 8.43], "N94": [9.4, 5.9, 8.72], "N95": [4.79, 4.11, 5.09], "N96": [3.23, 3.27, 7.09], "N97": [8.01, 3.02, 8.94], "N98": [3.1, 6.41, 6.32], "N99": [10.26, 9.9, 5.0], "N100": [9.12, 10.03, 2.12], "N101": [0.51, 2.34, 2.6], "N102": [4.54, 9.26, 3.49], "N103": [6.39, 0.22, 1.23], "N104": [1.79, 5.93, 1.28], "N105": [6.67, 7.82, 2.07], "N106": [5.6, 2.51, 0.18], "N107": [10.71, 8.84, 7.85], "S108": [5.9, 1.79, 3.42]}}, "gap_in_hse06_ev": 3.72, "gap_in_r2scan_ev": 2.96, "levels": [{"charges": "+2/+1", "above_valence_edge_in_hse06_ev": 0.35, "below_conduction_edge_in_hse06_ev": 3.38, "above_valence_edge_in_r2scan_ev": -0.14, "notes_on_hse06": ["Here a carrier lies mainly on the film's atoms beyond the defect's first neighbours at charge +2, in a trap that the film has anyway or that the defect made."]}, {"charges": "+1/0", "above_valence_edge_in_hse06_ev": 3.26, "below_conduction_edge_in_hse06_ev": 0.46, "above_valence_edge_in_r2scan_ev": 2.58, "notes_on_hse06": ["Here a carrier lies mainly on the film's atoms beyond the defect's first neighbours at charge 0, in a trap that the film has anyway or that the defect made."]}, {"charges": "0/−1", "above_valence_edge_in_hse06_ev": 3.41, "below_conduction_edge_in_hse06_ev": 0.32, "above_valence_edge_in_r2scan_ev": 2.88, "notes_on_hse06": ["Here a carrier lies mainly on the film's atoms beyond the defect's first neighbours at charge 0 and −1, in a trap that the film has anyway or that the defect made."]}], "states_in_hse06": [{"charge": "+2", "unpaired_electrons": 1, "carriers": "some trapped elsewhere in the film", "lowest_of_the_charges_tried_at_fermi_levels": "below 0.35 eV", "formation_energy_in_r2scan_ev": 0.48, "correction_included_in_hse06_ev": 0.82, "bonds_of_the_added_S": "Al at 2.21, Al at 2.23, Al at 2.25, Al at 2.35 Å", "atoms_with_most_spin": [{"atom": "N72", "spin": 0.7, "from_the_added_atom_angstrom": 6.0, "bonds": "Al at 1.81, Al at 1.84, Al at 1.86 Å"}, {"atom": "N63", "spin": 0.1, "from_the_added_atom_angstrom": 6.0, "bonds": "Al at 1.89, Al at 1.94, Al at 2.00, Al at 2.01 Å"}], "other_minima": [{"uncorrected_energy_over_this_in_hse06_ev": 0.75, "unpaired_electrons": 1}], "unpaired_electrons_tried_in_either_method": [1], "starts": {"HSE06": 2, "r²SCAN": 12}, "largest_force_ev_per_angstrom": 0.023, "relaxed_positions_of_atoms_that_moved_over_0.15_angstrom": {"Al2": [7.19, 1.31, 5.11], "Al3": [6.81, 2.01, 1.48], "Al9": [1.63, 7.17, 5.28], "Al26": [10.56, 9.89, 1.03], "Al35": [5.0, 0.29, 2.46], "Al41": [3.78, 3.1, 3.91], "Al50": [2.46, 0.92, 9.02], "N63": [10.42, 0.89, 10.27], "N72": [1.54, 10.03, 10.0], "N74": [2.17, 4.44, 4.16], "S108": [5.85, 2.05, 3.52]}}, {"charge": "+1", "unpaired_electrons": 0, "lowest_of_the_charges_tried_at_fermi_levels": "above 0.35 eV and below 3.26 eV", "formation_energy_in_r2scan_ev": 0.34, "correction_included_in_hse06_ev": 0.24, "bonds_of_the_added_S": "Al at 2.21, Al at 2.23, Al at 2.26, Al at 2.35 Å", "unpaired_electrons_tried_in_either_method": [0], "starts": {"HSE06": 1, "r²SCAN": 8}, "largest_force_ev_per_angstrom": 0.017, "relaxed_positions_of_atoms_that_moved_over_0.15_angstrom": {"Al2": [7.19, 1.29, 5.11], "Al3": [6.8, 2.01, 1.48], "Al9": [1.63, 7.17, 5.31], "Al35": [5.01, 0.27, 2.46], "Al40": [0.74, 7.35, 1.83], "Al41": [3.78, 3.09, 3.9], "N74": [2.18, 4.41, 4.14], "N76": [0.66, 7.34, 3.64], "S108": [5.85, 2.04, 3.52]}}, {"charge": "0", "unpaired_electrons": 1, "carriers": "some trapped elsewhere in the film", "lowest_of_the_charges_tried_at_fermi_levels": "above 3.26 eV and below 3.41 eV", "formation_energy_in_r2scan_ev": 2.92, "bonds_of_the_added_S": "Al at 2.21, Al at 2.23, Al at 2.26, Al at 2.35 Å", "atoms_with_most_spin": [{"atom": "Al29", "spin": 0.3, "from_the_added_atom_angstrom": 6.3, "bonds": "N at 1.90, N at 1.91, N at 1.94 Å"}, {"atom": "Al6", "spin": 0.15, "from_the_added_atom_angstrom": 7.4, "bonds": "N at 1.78, N at 1.80, N at 1.83 Å"}, {"atom": "Al12", "spin": 0.11, "from_the_added_atom_angstrom": 5.4, "bonds": "N at 1.86, N at 1.99, N at 2.00, N at 2.11 Å"}], "unpaired_electrons_tried_in_either_method": [1], "starts": {"HSE06": 3, "r²SCAN": 14}, "largest_force_ev_per_angstrom": 0.017, "relaxed_positions_of_atoms_that_moved_over_0.15_angstrom": {"Al2": [7.2, 1.31, 5.12], "Al3": [6.8, 2.03, 1.48], "Al6": [10.62, 4.66, 9.18], "Al9": [1.58, 7.13, 5.33], "Al29": [10.83, 4.43, 6.61], "Al35": [5.01, 0.28, 2.46], "Al41": [3.78, 3.09, 3.92], "N69": [8.32, 4.98, 5.97], "N74": [2.19, 4.42, 4.17], "S108": [5.85, 2.04, 3.53]}}, {"charge": "−1", "unpaired_electrons": 0, "carriers": "some trapped elsewhere in the film", "lowest_of_the_charges_tried_at_fermi_levels": "above 3.41 eV", "formation_energy_in_r2scan_ev": 5.79, "correction_included_in_hse06_ev": 0.29, "bonds_of_the_added_S": "Al at 2.21, Al at 2.23, Al at 2.26, Al at 2.35 Å", "shortest_new_or_shortened_unbridged_contacts_between_the_films_cations": ["Al12–Al29 at 2.77 Å"], "trapped_pairs": [{"what": "a pair of electrons", "mainly_on": [{"atom": "Al29", "share": 0.23, "from_the_added_atom_angstrom": 6.3, "bonds": "N at 1.90, N at 1.92, N at 2.00, Al at 2.77 Å"}, {"atom": "Al12", "share": 0.14, "from_the_added_atom_angstrom": 5.4, "bonds": "N at 1.87, N at 2.05, N at 2.17, N at 2.18, Al at 2.77 Å"}, {"atom": "Al6", "share": 0.13, "from_the_added_atom_angstrom": 7.4, "bonds": "N at 1.81, N at 1.83, N at 1.84 Å"}]}], "other_minima": [{"uncorrected_energy_over_this_in_hse06_ev": 0.94, "unpaired_electrons": 2}], "unpaired_electrons_tried_in_either_method": [0, 2], "starts": {"HSE06": 2, "r²SCAN": 21}, "largest_force_ev_per_angstrom": 0.045, "relaxed_positions_of_atoms_that_moved_over_0.15_angstrom": {"Al2": [7.2, 1.31, 5.12], "Al3": [6.81, 2.05, 1.48], "Al6": [10.55, 4.58, 9.06], "Al9": [1.55, 7.11, 5.35], "Al12": [8.25, 4.47, 7.69], "Al29": [10.82, 4.33, 6.66], "Al41": [3.79, 3.1, 3.92], "N69": [8.18, 5.01, 5.9], "N74": [2.19, 4.43, 4.17], "S108": [5.85, 2.05, 3.53]}}]}